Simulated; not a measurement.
{"formula": "K2LiCaBr5", "space_group": "Cmc2_1", "property": "orbital make-up of the electronic states", "method": {"name": "r²SCAN+rVV10, with Löwdin's projections of the states", "program": "our DFT code", "known_error": "In our tests on 61 crystals, our DFT code and VASP agreed within 0.05 eV on a centre and 1 point on a share nine times in ten, but another choice of orbitals often changes a share by 10 to 60% of itself, and typically moves a centre by 0.1 eV, or by 0.3 for an early metal's d and 0.7 for a metal's p."}, "notes": ["Our DFT code projects the states on free atoms' orbitals, made orthogonal by Löwdin's method, and our own script averages over energy, so counts and shares are approximate.", "A shell's centre is the mean energy of the middle 80% of its filled states, over all its element's atoms, and its marks are the means around their 10% and 90% points. Its count includes its share of the bonds, so a formally empty shell has one too.", "Energies are from the valence-band top, and states are counted down to −17 eV. A shell may have gaps between its marks, so its centre is a mean and needn't be a level. Weight in a distant band can pull a mark far out, and the centre too.", "The shares of the highest filled and the lowest empty state are means over any states that are degenerate with them. Those within 0.3 eV can differ, since a flatter band nearby can outweigh that state.", "The rest of the states lies in shells that aren't named, such as most elements' outer s, or in no orbital, as between the atoms. Most metals' empty p shells aren't projected on, so their neighbours' counts and shares take in part of that weight.", "The empty d shell of Ca is projected on for the shares, and not for the counts.", "The d shell of Ca is wide enough to take in part of the neighbours' states, so its weight in the filled states can be too high.", "These states are calculated without spin–orbit coupling, which would split Br 4p.", "The remaining notes are on the crystal's structure and ground state.", "The gap of a halide in r²SCAN+rVV10 is typically 25 to 35% too narrow, by our tests."], "values": {"filled_shells": {"K 3p": {"electrons_per_atom": 6.0, "centre_eV": -11.68, "lower_mark_eV": -11.8, "upper_mark_eV": -11.5}, "Br 4p": {"electrons_per_atom": 5.7, "centre_eV": -1.07, "lower_mark_eV": -2.1, "upper_mark_eV": -0.2}}, "shares_within_0.3_eV_of_the_valence_band_top_percent": {"Br 4p": 98, "the rest": 1}, "shares_within_0.3_eV_of_the_conduction_band_bottom_percent": {"Ca 3d": 70, "Br 4p": 2, "the rest": 28}, "shares_of_the_highest_filled_state_percent": {"Br 4p": 99, "the rest": 1}, "shares_of_the_lowest_empty_state_percent": {"Ca 3d": 74, "Br 4p": 1, "the rest": 24}}, "structure": {"cell": {"a": 4.318, "b": 18.561, "c": 13.5}, "sites": [["K", "4a", 0, 0.1054, 0], ["K", "4a", 0, 0.1269, 0.3616], ["Li", "4a", 0, 0.4512, 0.244], ["Ca", "4a", 0, 0.2053, 0.6602], ["Br", "4a", 0, 0.0504, 0.6489], ["Br", "4a", 0, 0.2875, 0.0158], ["Br", "4a", 0, 0.3103, 0.3053], ["Br", "4a", 0, 0.3571, 0.6773], ["Br", "4a", 0, 0.4961, 0.9082]], "relaxed_in": "r²SCAN+rVV10", "starting_structure": "a calculated one from the Alexandria database"}, "ground_state": {"method": "r²SCAN+rVV10", "program": "our DFT code", "energy_above_hull_meV_per_atom": 5, "magnetic_order": "none"}, "notes_on_the_results": {"notes": ["The highest energy at which K 3p holds most of the states is −11.43 eV, and the next band begins 8.90 eV above that."]}, "run_times": {"this_property": ["Our DFT code, r²SCAN+rVV10 single point with density of states, 2 runs (18 atoms, 108 k-points, 845-point k-mesh for the density of states): 4.0 min each on 16 vCPUs (Intel Xeon).", "Of these, the runs added for the analysis of the shells (methods run: r²SCAN+rVV10) used 63 vCPU-minutes.", "Of these, the runs added for the analysis of the band edges (methods run: r²SCAN+rVV10) used 64 vCPU-minutes.", "A calculation may also rest on runs that weren't added for it."]}}